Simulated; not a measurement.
{"material": "amorphous SiO₂/largely crystalline HfO₂ with an oxide layer of 75% Ca and 25% Sn", "family": "dipole layers between amorphous silica and largely crystalline hafnia", "design": {"dopant": "Sn", "codopant": "Ca", "share": 75}, "added_cations_1e14_per_cm2": {"Ca": 5.44, "Sn": 1.81}, "method": "Learned potentials made this structure. NEP89 quenched the two films, and PET-MAD relaxed them, and then, with every mass set to 25 u, melted the middle of the stack at 5000 K, held it at 3200 K for 4.5 ps, cooled it to 1400 K in 9 ps and then to 100 K, and relaxed it. r²SCAN at 500 eV (PAW, Γ point, dipole correction) then relaxed it for up to 12 steps, towards 0.12 eV/Å. Atoms tagged 0 stayed where the potentials put them, and those tagged 2 moved as one body. The undoped stacks' and crystalline oxides' values were calculated beforehand in the DFT code, with the same PAW files. A threshold shift is the vacuum step of a blank, which is the same stack with a layer of HfO₂, less this stack's.", "check_against_measurements": "This method missed its check: for six elements, differences between mean shifts were 0.32 V off, where 0.25 was allowed and predicting no change gives 0.44. That supports a large change's direction, and not its size. The other quantities are unchecked. No measured shift was compared for Ca. No measured shift was compared for Sn.", "limits": "There is no silicon channel, gate metal or fixed charge, and the layer was put at the interface by hand. The potentials have no explicit long-range electrostatics. PET-MAD's energies favour large dipoles more than r²SCAN's do, so it probably exaggerates differences between layers. The slab's free faces can set its gap. The melt's height is fixed by an assumed volume for each oxide, which the added thickness mostly repeats.", "note": "This is one small glass. Its step scatters from glass to glass by 0.6 to 1.2 V, depending on the layer, so only the mean of many is a prediction. A state's shares are as the DFT code divides it among the atoms, and another division would give other shares.", "zero_of_the_shifts": "The blank only adds HfO₂ to HfO₂, which should shift nothing, yet its vacuum step lies 0.26 ± 0.05 V from that of the stack with no layer, for an unknown cause. So the zero of these shifts is unsure by about that much, and those from the blank were mostly more negative than the measured ones.", "threshold_shift_of_all_cells_V": {"mean": -0.666, "standard_error": 0.08, "cells": 123, "mean_from_the_stack_with_no_layer": -0.394}, "r2SCAN": {"vacuum_step_hafnia_less_silica_eV": -1.158, "slab_gap_eV": 3.597, "highest_filled_state_shares": {"Si": 0.05, "O": 0.94, "Hf": 0.0, "Ca": 0.01, "Sn": 0.0}, "lowest_empty_state_shares": {"Si": 0.06, "O": 0.59, "Hf": 0.03, "Ca": 0.04, "Sn": 0.29}, "threshold_shift_V": 0.536, "largest_force_left_eV_per_angstrom": 0.108, "dopants": {"Ca": {"effective_coordination_number": 5.18, "oxygen_bond_angstrom": 2.365, "share_of_its_oxygens_on_Si": 0.67, "share_of_its_oxygens_on_Hf": 0.53}, "Sn": {"effective_coordination_number": 4.88, "oxygen_bond_angstrom": 2.01, "share_of_its_oxygens_on_Si": 0.78, "share_of_its_oxygens_on_Hf": 0.33}}, "Si_O_Si_bridges": 38, "oxygens_on_one_Si": 21, "O_O_bonds": 0}, "structure_from_the_learned_potentials": {"cell_angstrom": [10.5, 10.5, 29.0], "elements": "Si O O Si Si O O O O Si O O O Si O Si O Si O O O O Si O Si Si Si Si O O Si O O O Si Si Si Si O O O O Si O O O Si O O O O O O O O Si O O O O O O O O O Si O Si O Si O Si O O O Hf O O Hf O Hf Hf Hf O O Hf Hf O Hf O O O Hf O Hf O O O O O Hf Hf O O Hf O Hf O O O O O O Hf Hf O O Hf O O O O O Hf O Hf O O O Hf O Hf O O O Hf Hf O O Hf O O O O O Ca Sn O O O Sn O O Ca Ca Ca O O O O Ca Ca", "tags": "011110101110101011011100011100110011010010000101001111111101111000100001212211212121211222211211112122212211112111122122121122222212211212112121111111111111111111", "positions_angstrom": [[6.169, 8.598, 8.528], [2.529, 0.186, 15.467], [10.059, 3.287, 9.456], [1.215, 3.358, 13.241], [6.407, 7.522, 11.297], [3.147, 6.063, 6.768], [5.432, 3.46, 11.556], [7.966, 6.501, 6.025], [5.618, 8.097, 9.982], [8.238, 0.171, 16.001], [4.377, 8.199, 17.764], [3.481, 0.656, 8.188], [5.84, 6.073, 11.689], [1.668, 5.991, 7.458], [0.107, 8.192, 18.249], [1.436, 3.488, 6.159], [9.628, 8.75, 12.575], [0.218, 9.155, 16.965], [7.749, 8.847, 8.719], [5.419, 3.295, 16.392], [5.398, 1.123, 10.152], [1.368, 7.346, 11.711], [9.06, 3.06, 6.505], [9.16, 4.525, 7.149], [2.323, 1.757, 8.376], [0.924, 3.755, 10.15], [6.001, 4.67, 12.493], [0.921, 6.941, 10.212], [2.502, 4.258, 5.146], [5.231, 5.897, 5.368], [8.786, 7.826, 9.446], [7.976, 7.208, 10.751], [0.892, 1.212, 8.897], [1.892, 6.64, 8.938], [2.457, 9.071, 14.987], [4.538, 7.309, 16.386], [6.396, 6.218, 6.512], [0.469, 8.037, 12.947], [6.425, 4.864, 7.449], [9.197, 1.808, 7.538], [5.232, 4.786, 13.912], [5.918, 7.503, 7.368], [6.14, 3.351, 6.872], [2.119, 2.193, 6.823], [5.834, 2.175, 7.942], [2.311, 3.097, 9.499], [3.899, 4.96, 5.796], [7.53, 4.325, 12.919], [10.445, 3.09, 5.565], [4.702, 3.563, 6.123], [0.063, 6.684, 13.918], [1.301, 8.504, 16.031], [10.31, 8.12, 9.931], [5.926, 7.688, 15.556], [1.54, 9.026, 13.636], [5.216, 1.833, 11.602], [0.47, 5.366, 10.405], [9.042, 0.909, 10.118], [7.493, 2.953, 5.99], [6.27, 1.188, 12.667], [3.882, 9.646, 13.642], [6.446, 8.586, 12.515], [0.674, 3.366, 11.727], [9.209, 6.753, 8.356], [0.376, 6.528, 6.538], [5.028, 0.92, 8.607], [1.227, 1.81, 13.724], [9.854, 1.72, 9.021], [5.696, 10.062, 8.107], [9.309, 6.097, 6.908], [1.32, 4.409, 7.519], [0.364, 5.536, 15.101], [7.387, 10.147, 22.036], [3.898, 0.514, 18.275], [2.133, 2.412, 23.802], [5.637, 3.783, 22.326], [1.857, 5.436, 15.658], [9.028, 3.622, 20.209], [3.889, 6.367, 23.429], [4.332, 2.192, 14.537], [2.137, 3.782, 22.329], [4.069, 1.688, 16.599], [9.136, 9.033, 22.329], [5.925, 0.904, 19.638], [5.64, 5.222, 23.853], [7.561, 2.042, 19.742], [0.341, 6.977, 19.832], [7.386, 7.621, 21.845], [0.389, 6.368, 23.429], [0.384, 7.62, 21.845], [9.137, 7.663, 23.802], [5.581, 8.769, 20.149], [5.794, 9.959, 18.164], [5.639, 10.472, 23.852], [3.693, 4.282, 15.074], [0.345, 5.067, 19.117], [5.284, 6.163, 19.495], [10.418, 3.095, 17.794], [2.134, 7.662, 23.804], [9.459, 1.134, 19.769], [2.136, 9.032, 22.33], [7.389, 6.368, 23.428], [3.882, 7.62, 21.846], [7.503, 3.268, 18.148], [0.387, 1.119, 23.427], [0.387, 10.146, 22.039], [0.398, 2.793, 19.723], [3.942, 3.151, 18.313], [2.31, 6.456, 19.333], [2.241, 3.534, 20.234], [0.383, 2.37, 21.843], [8.834, 1.544, 15.436], [4.363, 5.709, 16.706], [9.052, 4.701, 18.216], [7.068, 7.206, 19.613], [9.137, 10.471, 23.852], [3.88, 2.37, 21.843], [5.72, 4.359, 18.229], [0.389, 4.897, 22.039], [2.138, 10.471, 23.853], [2.53, 2.945, 16.196], [5.634, 2.413, 23.798], [8.883, 6.316, 19.642], [3.807, 7.614, 19.702], [2.14, 5.22, 23.854], [3.887, 1.119, 23.427], [9.134, 2.413, 23.798], [3.887, 4.896, 22.039], [5.635, 7.663, 23.8], [9.137, 3.784, 22.327], [9.289, 9.352, 16.205], [7.388, 1.12, 23.425], [3.886, 10.146, 22.039], [9.403, 8.872, 20.313], [1.74, 1.15, 19.812], [5.636, 9.034, 22.328], [3.697, 1.901, 19.8], [7.382, 2.372, 21.842], [5.802, 3.494, 20.132], [0.346, 10.129, 19.619], [9.138, 5.222, 23.852], [1.998, 8.87, 20.214], [7.388, 4.899, 22.037], [7.242, 5.756, 17.822], [9.711, 5.62, 16.278], [8.266, 10.444, 11.983], [5.699, 9.355, 14.334], [3.621, 1.531, 11.828], [7.489, 10.034, 14.675], [7.464, 0.43, 17.412], [3.063, 0.997, 13.596], [0.059, 4.156, 14.148], [5.227, 10.46, 16.124], [8.024, 7.319, 16.3], [2.182, 4.703, 17.892], [6.793, 2.622, 14.54], [2.61, 4.093, 13.388], [0.547, 0.086, 17.619], [7.172, 8.418, 18.106], [3.486, 7.836, 15.28], [0.507, 1.827, 16.034], [9.352, 5.214, 12.213]]}, "structure_after_r2SCAN": {"cell_angstrom": [10.5, 10.5, 29.0], "elements": "Si O O Si Si O O O O Si O O O Si O Si O Si O O O O Si O Si Si Si Si O O Si O O O Si Si Si Si O O O O Si O O O Si O O O O O O O O Si O O O O O O O O O Si O Si O Si O Si O O O Hf O O Hf O Hf Hf Hf O O Hf Hf O Hf O O O Hf O Hf O O O O O Hf Hf O O Hf O Hf O O O O O O Hf Hf O O Hf O O O O O Hf O Hf O O O Hf O Hf O O O Hf Hf O O Hf O O O O O Ca Sn O O O Sn O O Ca Ca Ca O O O O Ca Ca", "tags": "011110101110101011011100011100110011010010000101001111111101111000100001212211212121211222211211112122212211112111122122121122222212211212112121111111111111111111", "positions_angstrom": [[6.169, 8.598, 8.528], [2.817, 0.127, 15.436], [10.074, 3.266, 9.507], [1.484, 3.334, 13.21], [6.496, 7.492, 11.281], [3.147, 6.063, 6.768], [5.611, 3.426, 11.483], [7.966, 6.501, 6.025], [5.659, 8.065, 9.99], [8.59, 0.101, 15.888], [4.782, 8.085, 17.724], [3.481, 0.656, 8.188], [5.975, 6.029, 11.676], [1.668, 5.991, 7.458], [0.463, 8.086, 18.155], [1.436, 3.488, 6.159], [9.824, 8.709, 12.669], [0.556, 9.065, 16.878], [7.749, 8.847, 8.719], [5.828, 3.177, 16.347], [5.47, 1.078, 10.126], [1.452, 7.29, 11.68], [9.06, 3.06, 6.505], [9.16, 4.525, 7.149], [2.323, 1.757, 8.376], [0.965, 3.756, 10.13], [6.227, 4.605, 12.42], [0.931, 6.944, 10.2], [2.502, 4.258, 5.146], [5.231, 5.897, 5.368], [8.82, 7.85, 9.427], [8.056, 7.238, 10.743], [0.892, 1.212, 8.897], [1.892, 6.64, 8.938], [2.804, 9.01, 14.906], [4.895, 7.216, 16.333], [6.396, 6.218, 6.512], [0.684, 8.008, 12.98], [6.425, 4.864, 7.449], [9.197, 1.808, 7.538], [5.541, 4.678, 13.88], [5.918, 7.503, 7.368], [6.14, 3.351, 6.872], [2.119, 2.193, 6.823], [5.834, 2.175, 7.942], [2.345, 3.098, 9.463], [3.899, 4.96, 5.796], [7.767, 4.248, 12.778], [10.445, 3.09, 5.565], [4.702, 3.563, 6.123], [0.346, 6.665, 13.977], [1.659, 8.421, 15.961], [10.347, 8.143, 9.917], [6.292, 7.598, 15.519], [1.844, 8.957, 13.576], [5.387, 1.805, 11.566], [0.473, 5.361, 10.36], [9.068, 0.867, 10.101], [7.493, 2.953, 5.99], [6.464, 1.152, 12.588], [4.159, 9.603, 13.645], [6.599, 8.541, 12.504], [0.856, 3.398, 11.726], [9.209, 6.753, 8.356], [0.376, 6.528, 6.538], [5.028, 0.92, 8.607], [1.5, 1.79, 13.69], [9.854, 1.72, 9.021], [5.696, 10.062, 8.107], [9.309, 6.097, 6.908], [1.32, 4.409, 7.519], [0.695, 5.491, 15.108], [7.825, 9.984, 21.994], [4.304, 0.411, 18.245], [2.571, 2.249, 23.76], [6.075, 3.62, 22.284], [2.193, 5.372, 15.643], [9.449, 3.493, 20.173], [4.327, 6.204, 23.387], [4.64, 2.132, 14.506], [2.575, 3.619, 22.286], [4.45, 1.616, 16.571], [9.574, 8.87, 22.287], [6.354, 0.773, 19.592], [6.077, 5.058, 23.81], [7.984, 1.916, 19.705], [0.751, 6.892, 19.766], [7.823, 7.458, 21.803], [0.827, 6.205, 23.387], [0.822, 7.457, 21.802], [9.574, 7.5, 23.76], [5.997, 8.634, 20.103], [6.196, 9.848, 18.121], [6.076, 10.309, 23.81], [3.995, 4.212, 15.03], [0.755, 4.961, 19.098], [5.678, 6.028, 19.443], [10.818, 2.995, 17.766], [2.572, 7.499, 23.762], [9.872, 1.008, 19.725], [2.574, 8.869, 22.288], [7.826, 6.205, 23.386], [4.319, 7.457, 21.804], [7.918, 3.153, 18.116], [0.825, 0.956, 23.384], [0.825, 9.983, 21.996], [0.819, 2.675, 19.684], [4.36, 3.038, 18.276], [2.718, 6.366, 19.236], [2.671, 3.407, 20.186], [0.821, 2.207, 21.8], [9.2, 1.474, 15.35], [4.718, 5.616, 16.633], [9.459, 4.596, 18.196], [7.468, 7.078, 19.562], [9.575, 10.308, 23.81], [4.318, 2.207, 21.801], [6.141, 4.224, 18.19], [0.826, 4.734, 21.997], [2.575, 10.308, 23.811], [2.895, 2.867, 16.189], [6.072, 2.25, 23.756], [9.293, 6.214, 19.583], [4.219, 7.483, 19.661], [2.578, 5.057, 23.812], [4.325, 0.956, 23.385], [9.572, 2.25, 23.756], [4.325, 4.734, 21.997], [6.072, 7.5, 23.758], [9.575, 3.621, 22.284], [9.63, 9.268, 16.087], [7.826, 0.957, 23.383], [4.324, 9.983, 21.997], [9.864, 8.726, 20.27], [2.156, 1.029, 19.739], [6.074, 8.871, 22.286], [4.125, 1.784, 19.758], [7.82, 2.209, 21.8], [6.225, 3.354, 20.092], [0.762, 10.022, 19.553], [9.576, 5.059, 23.81], [2.411, 8.734, 20.166], [7.826, 4.736, 21.994], [7.628, 5.651, 17.797], [10.058, 5.534, 16.289], [8.438, 10.356, 11.993], [5.978, 9.276, 14.338], [3.792, 1.536, 11.836], [7.768, 10.049, 14.566], [7.817, 0.313, 17.303], [3.332, 0.955, 13.601], [0.355, 4.14, 14.142], [5.545, 10.347, 16.083], [8.388, 7.224, 16.283], [2.592, 4.594, 17.879], [7.09, 2.523, 14.438], [2.887, 4.053, 13.356], [0.874, -0.008, 17.55], [7.585, 8.312, 18.076], [3.85, 7.78, 15.236], [0.857, 1.75, 16.002], [9.596, 5.198, 12.274]]}, "run_times": ["melt and quench of 2 cells with the learned potential PET-MAD, 64 runs (162 atoms): 1,901 to 6,134 s each on 4 vCPUs (AMD EPYC, Intel Xeon).", "r²SCAN relaxation, 128 runs (162 atoms): 123 to 1,045 s each on 16 vCPUs (AMD EPYC, Intel Xeon).", "HSE06 single point, 4 runs (162 atoms): 644 to 1,051 s each on 16 vCPUs (Intel Xeon)."]}